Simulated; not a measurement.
{"formula": "Cu2SnTe3", "space_group": "Imm2", "property": "surface energy and work function", "of": {"face": "(0 1 1)", "terminations": ["Te, with Sn at 1.68 Å beneath it as cut", "Cu, with Te at 1.16 Å beneath it as cut"]}, "method": {"name": "r²SCAN+rVV10 on a slab", "program": "dft", "known_error": "In our r²SCAN tests, work functions were 0.2 eV too low on average and up to 0.7 (37 faces of 16 crystals), and five elements' mean surface energies within 21% of measurement; compounds' are untested."}, "notes": ["The surface stress is rough: in our test on one face of a metal, it went from 0.8 to 1.9 N/m with the mesh and the thickness.", "The cut breaks 9.7 Cu–Te (2.56 to 2.57 Å) bonds per nm², for the two new faces together.", "The slab's two sides differ, so its energy and stress are their means, and any pair of numbers is in the order of the terminations.", "The slab is bare and stoichiometric. A learned potential (PET-OMat) chose its cut and starting positions, from which r²SCAN+rVV10 relaxed it, with its middle held. A reconstruction may have been missed, and no other thickness was tried.", "The values leave out spin–orbit coupling.", "The remaining notes are on the crystal's structure and ground state.", "r²SCAN+rVV10 puts Cu's and Ag's filled d levels too high, so such a compound's gap is typically 0.6 to 1.1 eV too narrow, and can close."], "caution": "Some of these results are doubtful; see the notes after them.", "structure": {"cell": {"a": 4.337, "b": 12.916, "c": 6.045}, "sites": [["Cu", "4d", 0, 0.3297, 0], ["Sn", "2a", 0, 0, 0.0269], ["Te", "2b", 0, 0.5, 0.2202], ["Te", "4d", 0, 0.1801, 0.2776]], "relaxed_in": "r²SCAN+rVV10", "starting_structure": "a calculated one from the Materials Project", "slab": {"atoms": 18, "thickness_A": 16.4, "surface_cell": {"a": 4.34, "b": 7.45, "gamma": 73.1}}}, "values": {"mean_surface_energy_J_per_m2": 0.49, "work_function_eV": [5.27, 4.43], "mean_tensile_surface_stress_averaged_over_directions_N_per_m": 0.5, "outer_atoms_move_out_from_slab_middle_A": [{"Te": -0.18}, {"Cu": -1.35}]}, "ground_state": {"method": "r²SCAN+rVV10", "program": "dft", "energy_above_hull_meV_per_atom": 18, "magnetic_order": "none"}, "notes_on_the_results": {"notes": ["Relaxing forms new Cu–Cu bonds of 2.51 Å.", "It moves Cu atoms by up to 2.2 Å, so the values are of a face that has rearranged, and may no longer end as it was cut.", "Another cut of this face gives 0.52 J/m², as the mean of its two sides."]}, "run_times": {"this_property": ["The learned potential PET-OMat, first guess at the structure, which DFT may not use (6 atoms): 12 s on 4 vCPUs (AMD EPYC).", "The learned potential PET-OMat, screening and relaxations of candidate slabs, 3 runs (at most 112 atoms): from 34 s (1 face) to 3.9 min (14 faces) on 16 vCPUs (AMD EPYC), summing to 5.7 min.", "r²SCAN+rVV10 relaxation in a fixed cell, 4 runs (cell with vacuum): from 52 s (12 atoms, 54 k-points, 4 steps) to 17 min (36 atoms, 27 k-points, 5 steps) on 16 vCPUs (AMD EPYC), summing to 29 min.", "r²SCAN+rVV10 single point, 8 runs: from 21 s (12 atoms, 117 k-points, cell with vacuum) to 3.7 min (18 atoms, 104 k-points, cell with vacuum) on 16 vCPUs, summing to 13 min.", "Together these used 13 vCPU-hours.", "These runs were for 4 cuts of its faces together."]}}